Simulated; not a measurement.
{"formula": "BiPdSbO6", "space_group": "P312", "property": "phonon spectrum", "method": {"name": "harmonic phonons by finite displacements in r²SCAN", "program": "The DFT code for the forces and phonopy 4.13 for the interpolation, with our own scripts for the force constants and sums", "known_error": "In our tests of r²SCAN on insulators without moments, the highest optical frequency at Γ, without any longitudinal shift, was typically 1.3% from the measured one (91 crystals) and the entropy at 298 K 1.2% (62), with nine in ten within about 6 and 4%, but one soft polar mode was 30% too low."}, "notes": ["The force constants are from frozen waves at 4 distinct wavevectors, on a superlattice that is at least 9 Å across.", "The LO–TO splitting is from Born charges and ε∞ found by perturbation theory with r²SCAN.", "The optical frequencies at Γ are without the shift of the longitudinal modes.", "On a superlattice under 10 Å across the displacements may be off by 5% or more, since it has few of the long waves on which they rest.", "The sums over the modes are given whether or not the crystal survives to each temperature, and leave out anharmonicity and thermal expansion.", "An instability between the calculated wavevectors could be missed, as could a weak one to a uniform strain.", "The Debye temperature is that of a Debye spectrum with the same mean frequency, and can lie far from the usual one, which rests on the sound waves.", "The dispersion's lines are in the reciprocal axes of the conventional cell, and run from Γ up to the wave that doubles the primitive cell. A point with * is interpolated, which is least sure for the lowest branches, and can make a real mode imaginary. At ζ = 0 the longitudinal modes have their shift for that direction. On a superlattice under 10 Å across, a low mode with * can be off by half or more, as one was in our test of HfVGe.", "The vibrations are calculated without spin–orbit coupling, which can shift them with such heavy atoms.", "The remaining notes are on the crystal's structure and ground state.", "In our tests on compounds of Rh, Ir, Pd, Pt or Au with oxygen or a halogen, the gap in r²SCAN was typically 30 to 50% narrower than HSE06's, which may itself be too wide.", "With spin–orbit coupling a gap in r²SCAN is usually too narrow, so it needn't be nearer the real one than the gap without."], "values": {"has_imaginary_modes": false, "highest_frequency_cm-1": 668, "optical_frequencies_at_gamma_cm-1": [100, 109, 109, 174, 196, 227, 227, 286, 286, 318, 318, 331, 489, 489, 502, 502, 532, 539, 553, 553, 579, 633, 633, 648], "highest_longitudinal_frequency_at_gamma_cm-1": 649, "frequencies_at_zone_boundary_cm-1": {"L": [46, 81, 86, 90, 119, 135, 195, 202, 219, 222, 266, 271, 281, 328, 346, 491, 507, 516, 520, 525, 558, 573, 581, 587, 609, 639, 655], "M": [71, 73, 81, 95, 107, 132, 195, 214, 217, 259, 262, 271, 291, 315, 343, 490, 507, 512, 519, 542, 564, 572, 584, 596, 601, 640, 653], "A": [78, 78, 92, 92, 123, 142, 188, 198, 198, 276, 291, 291, 296, 330, 330, 490, 490, 541, 541, 546, 560, 560, 569, 595, 595, 636, 662]}, "dispersion_cm-1": {"(ζ, 0, 0)": {"ζ = 0": [0, 0, 0, 100, 109, 135, 174, 196, 227, 229, 286, 302, 318, 319, 331, 489, 489, 502, 532, 539, 549, 553, 579, 616, 633, 648, 649], "ζ = 1/4*": [36, 58, 92, 97, 110, 142, 157, 202, 226, 241, 286, 290, 301, 315, 336, 499, 501, 507, 509, 540, 543, 566, 584, 611, 622, 643, 653], "ζ = 1/2": [71, 73, 81, 95, 107, 132, 195, 214, 217, 259, 262, 271, 291, 315, 343, 490, 507, 512, 519, 542, 564, 572, 584, 596, 601, 640, 653]}, "(ζ, ζ, 0)": {"ζ = 0": [0, 0, 0, 100, 109, 135, 174, 196, 227, 229, 286, 302, 318, 319, 331, 489, 489, 502, 532, 539, 549, 553, 579, 616, 633, 648, 649], "ζ = 1/3*": [74, 84, 87, 95, 108, 130, 189, 197, 218, 271, 274, 286, 294, 300, 341, 483, 493, 528, 532, 548, 552, 573, 574, 594, 614, 640, 642], "ζ = 1/2": [71, 73, 81, 95, 107, 132, 195, 214, 217, 259, 262, 271, 291, 315, 343, 490, 507, 512, 519, 542, 564, 572, 584, 596, 601, 640, 653]}, "(0, 0, ζ)": {"ζ = 0": [0, 0, 0, 109, 109, 145, 177, 227, 227, 238, 286, 286, 318, 318, 331, 489, 489, 502, 502, 538, 553, 553, 579, 633, 633, 646, 648], "ζ = 1/4*": [44, 54, 76, 102, 106, 155, 181, 211, 214, 248, 284, 295, 320, 320, 328, 485, 499, 509, 526, 542, 552, 553, 574, 617, 621, 639, 657], "ζ = 1/2": [78, 78, 92, 92, 123, 142, 188, 198, 198, 276, 291, 291, 296, 330, 330, 490, 490, 541, 541, 546, 560, 560, 569, 595, 595, 636, 662]}}, "density_of_states": {"bin_width_cm-1": 40, "percent_of_modes": [0, 7, 11, 5, 4, 7, 8, 8, 5, 0, 0, 0, 11, 11, 10, 6, 6]}, "mean_frequency_cm-1": 359, "mean_frequency_by_element_cm-1": {"Bi": 91, "Pd": 269, "Sb": 231, "O": 440}, "debye_temperature_of_the_mean_frequency_K": 689, "widest_gap_cm-1": 127, "branch_groups": [{"branches": 15, "range_cm-1": [0, 354], "kinetic_energy_percent": {"O": 47, "Bi": 20, "Sb": 18, "Pd": 16}}, {"branches": 12, "range_cm-1": [481, 668], "kinetic_energy_percent": {"O": 92}}], "zero_point_energy_meV_per_atom": 66.8, "vibrational_free_energy_meV_per_atom": {"50 K": 67, "100 K": 65, "200 K": 55, "298 K": 38, "600 K": -51, "1000 K": -223}, "vibrational_entropy_J_per_K_mol_atoms": {"50 K": 1.8, "100 K": 5.6, "200 K": 13.4, "298 K": 20.2, "600 K": 35.1, "1000 K": 47.2}, "isochoric_heat_capacity_J_per_K_mol_atoms": {"50 K": 3.5, "100 K": 8.0, "200 K": 14.8, "298 K": 18.9, "600 K": 23.1, "1000 K": 24.2}, "isochoric_specific_heat_at_298_K_J_per_g_K": 0.319, "mean_on_site_force_constant_N_per_m": {"Bi": 128, "Pd": 617, "Sb": 542, "O": 209}, "rms_displacement_along_one_axis_at_298_K_Å": {"Bi": 0.077, "Pd": 0.06, "Sb": 0.063, "O": 0.086}, "rms_displacement_along_one_axis_at_0_K_Å": {"Bi": 0.032, "Pd": 0.03, "Sb": 0.03, "O": 0.056}, "rms_displacement_by_axis_at_298_K_Å": {"Bi": {"c": 0.075, "perpendicular to c": 0.078}, "Pd": {"c": 0.068, "perpendicular to c": 0.056}, "Sb": {"c": 0.071, "perpendicular to c": 0.058}, "O": {"c": 0.091, "perpendicular to c": 0.083}}}, "structure": {"cell": {"a": 5.238, "c": 4.995}, "sites": [["Bi", "1a", 0, 0, 0], ["Pd", "1d", "1/3", "2/3", 0.5], ["Sb", "1f", "2/3", "1/3", 0.5], ["O", "6l", -0.001, 0.364, 0.2809]], "relaxed_in": "r²SCAN", "starting_structure": "a calculated one, made by putting other elements into a structure from the Materials Project or the Crystallography Open Database and relaxing it with the learned potential PET-OMat"}, "ground_state": {"method": "r²SCAN", "program": "dft", "energy_above_hull_meV_per_atom": 0, "magnetic_order": "none"}, "notes_on_the_results": {"notes": ["The zone's boundary is listed only where a wave doubles the cell. The softest mode there has 47% of its kinetic energy on Bi, 22% on Sb, 16% on O and 15% on Pd, and moves the atoms mostly perpendicular to c."]}, "run_times": {"this_property": ["r²SCAN single point, 13 runs (9 atoms, 288 k-points): 17 to 50 s each on 4 vCPUs (AMD EPYC), summing to 8.0 min.", "r²SCAN single point, 34 runs (18 atoms, 144 k-points): 16 to 24 s each on 16 vCPUs (AMD EPYC), summing to 10 min.", "r²SCAN DFPT permittivity and Born charges with their ground state (9 atoms, 150 k-points, further k-points of its own for the field's response): 19 s on 16 vCPUs (AMD EPYC).", "phonopy, phonon spectrum and thermal properties from given force constants (9 atoms): 3 s on 4 vCPUs (AMD EPYC).", "phonopy, phonon density of states from given force constants (9 atoms): 2 s on 4 vCPUs (AMD EPYC).", "phonopy, phonon dispersion from given force constants (9 atoms): 2 s on 4 vCPUs (AMD EPYC).", "Together these used 3.4 vCPU-hours."]}}